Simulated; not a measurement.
{"formula": "Ti2Ta4C3P3", "space_group": "C2/c", "property": "relaxed structure and formation energy", "method": {"name": "r²SCAN", "program": "dft", "known_error": "On compounds other than oxides and halides in our tests, it missed measured formation enthalpies by 0.06 eV per atom and volumes by 1.6% on average. Its competing phases and elements may have used any of our builds. Put on one zero, their energies agreed within 0.13 meV per atom in nine of ten, but about one magnetic run in fifty ended in another state."}, "notes": ["A learned potential took the relaxation's first steps, and DFT finished it. No distortion of lower symmetry was looked for, except any that an order of spins or orbitals brings, so the crystal may be unstable against one.", "The values with spin–orbit coupling rest on a further run, with no atom moved. All the others leave it out.", "The hull is built from a list of measured and predicted phases of these elements, in the same method. Most of those were relaxed by a learned potential and then loosely by DFT, which in a few left the potential's cell as it was.", "In our tests the cohesive energies of 22 transition metals missed by 0.4 eV per atom on average, and a compound carries its elements' errors in proportion.", "The states at the Fermi level are averaged over about 0.1 eV.", "A label such as Ta1 counts that element's sites, in the structure's order.", "The formation energy is relative to ω-Ti (lower in r²SCAN than its usual form), bcc Ta, graphite and black P (measured enthalpies usually start from red P or else from white P, which lies higher).", "Our list of phases has no other structure of this formula, so none was compared."], "structure": {"cell": {"a": 9.768, "b": 5.645, "c": 11.891, "beta": 105.9}, "sites": [["Ti", "8f", 0.0485, 0.0821, 0.8995], ["Ta", "8f", 0.1167, 0.4139, 0.1006], ["Ta", "8f", 0.2179, 0.4178, 0.3994], ["C", "4c", 0.25, 0.25, 0], ["C", "8f", 0.0823, 0.247, 0.5], ["P", "4e", 0, 0.5916, 0.25], ["P", "8f", 0.1624, 0.0791, 0.2501]], "relaxed_in": "r²SCAN", "before_relaxation": {"source": "a calculated one from the Open Quantum Materials Database", "space_group": "C2/c", "cell": {"a": 9.776, "b": 5.643, "c": 11.963, "beta": 105.84}, "sites": [["Ti", "8f", 0.0487, 0.0822, 0.9001], ["Ta", "8f", 0.1167, 0.4138, 0.1008], ["Ta", "8f", 0.2179, 0.4178, 0.3993], ["C", "4c", 0.25, 0.25, 0], ["C", "8f", 0.0826, 0.2478, 0.5], ["P", "4e", 0, 0.5925, 0.25], ["P", "8f", 0.1618, 0.0779, 0.2502]]}}, "values": {"formation_energy_eV_per_atom": -1.003, "energy_above_hull_meV_per_atom": 0, "cohesive_energy_eV_per_atom": 7.19, "band_gap_eV": 0.0, "states_at_fermi_level_per_eV_per_atom": 0.23, "unenhanced_sommerfeld_coefficient_mJ_per_K2_per_mol_of_atoms": 0.55, "density_g_per_cm3": 9.99, "volume_Å3_per_atom": 13.14, "magnetic_order": "none", "formation_energy_with_spin_orbit_eV_per_atom": -0.999, "band_gap_with_spin_orbit_eV": 0.0, "states_at_fermi_level_with_spin_orbit_per_eV_per_atom": 0.23, "dimensions_of_bonding": 3, "is_polar": false, "nearest_neighbours_Å": {"Ti–C": 2.18, "Ta–C": 2.2, "Ti–P": 2.5}, "neighbours": {"Ti": "3 C (2 at 2.18 and 1 at 2.22 Å), 3 P (1 at 2.50 and 2 at 2.51 Å), 2 Ti at 2.95 and 3.42 Å and 8 Ta (2 at 2.97, 2 at 3.23 and 4 at 3.27 Å) [TiC₃P₃ octahedron, angles 78 to 95°]", "Ta1 and Ta2": "3 C at 2.20 to 2.23 Å, 3 P at 2.55 to 2.56 Å, 4 Ti at 2.97 to 3.27 Å and 6 Ta at 2.98 to 3.42 Å [TaC₃P₃ octahedron, angles 80 to 95°]", "C1": "4 Ta at 2.20 Å and 2 Ti at 2.22 Å", "C2": "2 Ti at 2.18 Å and 4 Ta (2 at 2.20 and 2 at 2.23 Å)", "P1 and P2": "2 Ti at 2.50 to 2.51 Å and 4 Ta at 2.55 to 2.56 Å"}, "lowest_mixture_of_other_formulas": [{"formula": "TaP", "space_group": "I4_1md", "share_of_atoms": 0.4, "formation_energy_eV_per_atom": -1.028, "structure_is_from": "the Materials Project"}, {"formula": "TiTaC2", "space_group": "I4_1/amd", "share_of_atoms": 0.4, "formation_energy_eV_per_atom": -0.906, "structure_is_from": "our own calculations"}, {"formula": "Ti4Ta2C3P3", "space_group": "C2/c", "share_of_atoms": 0.2, "formation_energy_eV_per_atom": -1.093, "structure_is_from": "OQMD"}], "energy_above_that_mixture_meV_per_atom": -11}, "notes_on_the_results": {"notes": ["Through its 3 C and 3 P, Ti shares a face with 1 Ti, edges with 1 Ti and 8 Ta, and corners with 1 Ti (Ti–C–Ti 180°) and 8 Ta. Through its 3 C and 3 P, each Ta shares a face with 1 Ta, edges with 4 Ti and 5 Ta, and corners with 4 Ti and 5 Ta (Ta–C/P–Ta 134 to 180°).", "The relaxed crystal is itself among the listed phases, one from OQMD.", "No lower state came from starting with parallel or opposed spins."]}, "run_times": {"relaxation_and_ground_state": ["The learned potential PET-MAD, first guess at the structure, which DFT may not use (24 atoms): 10 s on 4 vCPUs (AMD EPYC).", "r²SCAN single point (24 atoms, 32 k-points, spin-polarised): 23 s on 4 vCPUs (AMD EPYC).", "r²SCAN single point, 11 runs: from 7 s (24 atoms, 96 k-points, light settings) to 47 s (48 atoms, 60 k-points, spin-polarised, light settings) on 16 vCPUs (AMD EPYC), summing to 3.5 min.", "r²SCAN relaxation (24 atoms, 144 k-points, 5 steps): 24 s on 16 vCPUs (AMD EPYC).", "r²SCAN single point with band energies (24 atoms, 144 k-points, bands at 194 k-points): 33 s on 16 vCPUs (AMD EPYC).", "r²SCAN single point with density of states (24 atoms, 64 k-points, 512-point k-mesh for the density of states): 16 s on 16 vCPUs (AMD EPYC).", "r²SCAN+SOC single point with density of states (24 atoms, 64 k-points, 512-point k-mesh for the density of states): 66 s on 16 vCPUs (AMD EPYC).", "Together these used 95 vCPU-minutes."]}}